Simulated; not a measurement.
{"formula": "Pt5InP", "space_group": "P4/mmm", "property": "Seebeck coefficient against doping and temperature", "of": {"carriers": "electrons"}, "method": {"name": "Boltzmann equation at a constant relaxation time, on r²SCAN's bands with spin–orbit coupling", "program": "The DFT code and BoltzTraP2 26.3.1", "known_error": "In our tests on six undoped semimetals at 300 K, it had the wrong sign in four, and missed the measured coefficients by 9 to 177 μV/K. In later tests with the DFT code on ScAs and WSi₂, whose bands overlap by over 1 eV, it had the right signs, and missed their small coefficients by up to 7 μV/K. Our only test on a doped crystal whose bands overlap by over 0.1 eV in r²SCAN was Cu₃SbSe₄, which is really a semiconductor, and there it missed measured coefficients by up to 340 μV/K."}, "notes": ["Each mass is that of one parabolic band with as many electrons and the same conductivity or Seebeck coefficient. Those are of the electrons alone, and count the undoped crystal's own among them.", "The values without an axis are for grains of all orientations side by side.", "While one sign of carrier conducts, the coefficient depends on how the relaxation time changes with energy, and not on its length. The second set of values has scattering in proportion to the density of states, which in doped crystals missed measurements by more, nearly always falling short, and sometimes had the wrong sign. Among undoped semimetals it had the measured sign in CoSi, NbP, NbAs, TaAs and ScAs, but on r²SCAN's bands not in Fe₂VAl.", "Doping only moves the Fermi level in the static crystal's bands, which is crude at 10²¹ per cm³. Phonon drag and polarons are left out, and whether the crystal can be so doped or so heated isn't calculated."], "caution": "Some of these results are doubtful; see the notes after them.", "values": {"net_doping_per_cm3": [1e+18, 1e+19, 1e+20, 1e+21], "seebeck_coefficient_microvolt_per_K": {"300 K": [0, 0, -1, -5], "600 K": [-3, -3, -3, -11], "900 K": [-7, -7, -8, -17]}, "seebeck_coefficient_with_scattering_by_density_of_states_microvolt_per_K": {"300 K": [-7, -7, -6, 5], "600 K": [-2, -2, -2, 4], "900 K": [-1, -1, 0, 3]}, "seebeck_coefficient_by_axis_microvolt_per_K": {"a": {"300 K": [4, 4, 4, -3], "600 K": [5, 5, 4, -7], "900 K": [3, 3, 2, -12]}, "c": {"300 K": [-7, -7, -7, -8], "600 K": [-14, -14, -14, -16], "900 K": [-21, -21, -21, -24]}}, "conductivity_over_relaxation_time_1e18_per_ohm_m_s": {"300 K": [210, 210, 210, 210], "600 K": [210, 210, 210, 220], "900 K": [220, 220, 220, 230]}, "conductivity_over_relaxation_time_by_axis_1e18_per_ohm_m_s": {"a": {"300 K": [180, 180, 180, 180], "600 K": [180, 180, 180, 180], "900 K": [190, 190, 190, 190]}, "c": {"300 K": [270, 270, 270, 290], "600 K": [270, 270, 270, 300], "900 K": [270, 280, 280, 300]}}, "undoped_seebeck_coefficient_microvolt_per_K": {"300 K": 0, "600 K": -3, "900 K": -7}, "undoped_seebeck_coefficient_with_scattering_by_density_of_states_microvolt_per_K": {"300 K": -7, "600 K": -2, "900 K": -1}, "undoped_seebeck_coefficient_by_axis_microvolt_per_K": {"a": {"300 K": 4, "600 K": 5, "900 K": 3}, "c": {"300 K": -7, "600 K": -14, "900 K": -21}}, "undoped_conductivity_over_relaxation_time_1e18_per_ohm_m_s": {"300 K": 210, "600 K": 210, "900 K": 220}, "undoped_conductivity_over_relaxation_time_by_axis_1e18_per_ohm_m_s": {"a": {"300 K": 180, "600 K": 180, "900 K": 190}, "c": {"300 K": 270, "600 K": 270, "900 K": 270}}, "undoped_carriers_of_each_sign_per_cm3": {"300 K": 1.6e+21, "600 K": 1.7e+21, "900 K": 1.8e+21}, "fermi_level_above_the_conduction_band_bottom_eV": {"300 K": [0.47, 0.48, 0.48, 0.57], "600 K": [0.48, 0.48, 0.48, 0.56], "900 K": [0.47, 0.48, 0.48, 0.56]}, "conductivity_mass_in_electron_masses": {"300 K": [0.56, 0.57, 0.57, 0.64], "600 K": [0.58, 0.58, 0.58, 0.63], "900 K": [0.59, 0.59, 0.59, 0.63]}, "seebeck_mass_in_electron_masses": {"300 K": [0.87, 0.87, 0.88, 1.2], "600 K": [1.0, 1.0, 1.0, 1.3], "900 K": [1.2, 1.2, 1.2, 1.4]}, "highest_power_factor_over_relaxation_time_1e10_W_per_m_K2_s": {"300 K": 0.55, "600 K": 2.7, "900 K": 6.4}, "doping_at_that_power_factor_per_cm3": {"300 K": 1e+21, "600 K": 1e+21, "900 K": 1e+21}, "seebeck_coefficient_at_that_power_factor_microvolt_per_K": {"300 K": -5, "600 K": -11, "900 K": -17}, "overlap_of_these_bands_eV": 1.35}, "structure": {"cell": {"a": 3.963, "c": 7.025}, "sites": [["Pt", "1a", 0, 0, 0], ["Pt", "4i", 0, 0.5, 0.2977], ["In", "1c", 0.5, 0.5, 0], ["P", "1b", 0, 0, 0.5]], "relaxed_in": "r²SCAN", "starting_structure": "a calculated one from the Materials Project"}, "ground_state": {"method": "r²SCAN", "program": "dft", "energy_above_hull_meV_per_atom": 0, "magnetic_order": "none"}, "notes_on_the_results": {"notes": ["The undoped crystal's own electrons and holes change the coefficient by 10 μV/K or more up to 10²¹ per cm³ at 300 K, up to 10²¹ at 600 K and up to 10²¹ at 900 K, and the second set's often at heavier doping and lower temperature too. Those values hang on the overlap, and on giving electrons and holes the same relaxation time. r²SCAN can close a real gap. HSE06 gives these bands no gap.", "The bands have an overlap of 1.35 eV, against an overlap of 1.46 eV without spin–orbit coupling. A narrow gap or an overlap can change much with the method, and these results with it.", "Within 0.3 eV of their bottom, the conduction bands have minima at a point near k = (0.5, 0.34, 0) (4 valleys). Here k is in the reciprocal axes of the conventional cell. Valleys with a barrier of under 15 meV between them count as one.", "BoltzTraP2 interpolated the bands from 812 k-points that symmetry leaves distinct, and misses further points in and around the overlap by about 11 meV.", "If the real crystal has a gap, even HSE06 may leave it too narrow or closed, since the structure was relaxed without one, which can move the bonds that set it.", "The undoped values hang on the overlap, and the coefficient above all on the assumption that electrons and holes have the same relaxation time.", "The highest power factor is sought among the dopings of 10¹⁷ to 10²¹ per cm³ that give the coefficient the carriers' own sign, and leave the Fermi level within 0.5 eV of the overlap. At 300, 600 and 900 K it is still rising at one of those limits. At 300, 600 and 900 K its coefficient is under 100 μV/K in size, so the carriers' own conduction of heat would leave a poor thermoelectric."]}, "run_times": {"this_property": ["r²SCAN+SOC single point with band energies, 4 runs (7 atoms, 486 k-points): from 16 s (bands at 50 k-points) to 32 s (bands at 269 k-points) on 16 vCPUs (AMD EPYC), summing to 1.7 min.", "BoltzTraP2, band interpolation and Boltzmann transport (7 atoms, 10 bands, 812 irreducible k-points): 36 s on 4 vCPUs (Intel Xeon).", "BoltzTraP2, band interpolation and search for valleys (7 atoms, 10 bands, 812 irreducible k-points): 30 s on 4 vCPUs (Intel Xeon).", "Together these used 32 vCPU-minutes."]}}